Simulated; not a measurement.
{"formula": "Zr2AlC", "space_group": "R-3m", "property": "phonon-limited electrical resistivity", "method": {"name": "Harmonic phonons and their coupling to the electrons by linear response in r²SCAN, without spin–orbit coupling, and then the Boltzmann equation, whose result our own script scales to the converged plasma energy", "program": "dft", "known_error": "In our tests it gave 0.35 to 1.6 times the measured resistivities of 37 compounds, and typically 0.85 times."}, "notes": ["The mesh of phonons stands for a supercell 12 Å wide. The electrons' smearing of 0.4 eV, with which the phonons were calculated, can hide a weak charge-density wave. For the sums over the Fermi surface, the phonons and their coupling were interpolated onto a much denser mesh.", "The resistivity that is given without an axis is the inverse of the conductivity's mean over directions, the mean free path is a mean too, and the plasma energy a root mean square.", "The wire is a square one along the best of three directions at right angles, whose walls scatter every electron diffusely. Wires in other directions may differ: in our two tests on cubic metals, they gave up to 7% more in NiAl, and about twice as much in ReO₃.", "In our tests on 20 superconductors, λ in r²SCAN was typically 1.5 times the value inferred from experiment."], "caution": "Some of these results are doubtful; see the notes after them.", "values": {"resistivity_300K_microohm_cm": 24, "resistivity_by_axis_300K_microohm_cm": {"a": 18, "c": 80}, "resistivity_rise_300K_percent_per_K": 0.38, "resistivity_77K_microohm_cm": 3.8, "resistivity_of_8nm_wire_along_best_of_three_axes_300K_microohm_cm": 29, "current_weighted_mean_free_path_300K_nm": 8.4, "drude_lifetime_300K_fs": 13, "electronic_thermal_conductivity_by_wiedemann_franz_300K_W_per_m_K": 30, "plasma_energy_eV": 4.0, "plasma_energy_by_axis_eV": {"a": 4.6, "c": 2.3}, "root_mean_square_fermi_speed_1e6_m_per_s": 0.61, "states_of_both_spins_at_fermi_level_per_eV_per_atom": 0.29, "electron_phonon_coupling_lambda": 0.37, "transport_electron_phonon_coupling": 0.38, "phonon_energy_below_which_half_of_the_transport_coupling_lies_meV": 16, "phonon_energy_below_which_half_of_the_resistivity_at_77K_lies_meV": 9.3}, "structure": {"cell": {"a": 3.316, "c": 21.796}, "sites": [["Zr", "6c", 0, 0, 0.2249], ["Al", "3a", 0, 0, 0], ["C", "3b", 0, 0, 0.5]], "relaxed_in": "r²SCAN", "starting_structure": "a calculated one from the Alexandria database"}, "ground_state": {"method": "r²SCAN", "program": "dft", "energy_above_hull_meV_per_atom": 74, "magnetic_order": "none"}, "notes_on_the_results": {"notes": ["In μΩ cm, the resistivity is 1207 times the transport coupling, λ_tr, over the square of the plasma energy in eV, times 0.92 for how fully 300 K excites the phonons, and times 0.92 for the rest: the current favours the states that scatter least, and the bands change within kT of the Fermi level. The rise with temperature and the value at 77 K are by Ziman's formula, which at 77 K lay 10 to 80% above the full Boltzmann equation in our tests.", "The mean free path isn't scaled to the converged plasma energy, and its convergence with the mesh for the Fermi surface wasn't checked. With an eighth of the points on the mesh for the Fermi surface, the resistivity comes out 1% lower, and the wire's differs by 1%. The full mesh's density of states is within 3% of the converged one. The phonons' own mesh wasn't refined. The phonons were calculated directly at none of the wavevectors that would double the primitive cell, so an instability there could be missed.", "The remaining notes are on the crystal's structure and ground state.", "Another structure of this formula, one from the Materials Project in space group P6_3/mmc, lies 26 meV per atom below the crystal."]}, "run_times": {"this_property": ["r²SCAN single point (4 atoms, 196 k-points): 5 s on 4 vCPUs (Intel Xeon).", "r²SCAN relaxation (4 atoms, 675 k-points, 3 steps): 11 s on 4 vCPUs (Intel Xeon).", "r²SCAN relaxation (4 atoms, 3,200 k-points, 3 steps): 13 s on 16 vCPUs (Intel Xeon).", "r²SCAN DFPT electron–phonon coupling with its ground state, Boltzmann resistivity and Eliashberg equations (4 atoms, 675 k-points, 25-point q-mesh, 12,800-point fine k- and q-mesh): 13 min on 16 vCPUs (AMD EPYC).", "Together these used 3.4 vCPU-hours."]}}